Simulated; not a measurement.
{"formula": "Na2Cu2ZrS4", "space_group": "C2/m", "property": "point defect", "of": {"defect": "V on Zr's site"}, "method": {"name": "HSE06 supercell at one k-point, with the atoms held where r²SCAN left them after a search in PBEsol, and corrected for its size", "program": "VASP 6.6.1, with our DFT code for the band gap and the permittivities, and pydefect 0.10.1 for the correction", "known_error": "Twelve levels of V to Ni in five semiconductors, none an oxide or halide, lay 0.2 eV too near the valence band on average and up to 0.75."}, "notes": ["Charges from +1 to −1 were calculated, in a supercell of 54 atoms whose images lie 9.5 Å apart. There, at one mean-value k-point, away from Γ, VASP relaxed 16 defect structures with PBEsol, and then, with r²SCAN, the best at each charge that the defect held. A relaxation stops, often at its first step in the second functional, once it is predicted to gain under 4 meV more in the first or 8 meV in the second, and that gain is counted. One that runs out of steps may have up to 50 meV left. The size correction (after Kumagai and Oba) uses a static permittivity of 12 to 33 by axis, from our DFT code's perturbation theory with r²SCAN. That functional gives this crystal a direct gap of only 0.11 eV, so the permittivity is a rough one, from a coarse k-mesh that avoids the points of high symmetry.", "VASP then ran HSE06 on four of the defect's structures and on the perfect cell, with the atoms held. Those are the states that were stable in r²SCAN or might become so, with any other spin that lay lowest in PBEsol but that neither of the two could hold, and the hybrid hasn't tested any other charge. The valence-band top is the perfect cell's highest level, moved by r²SCAN's step from its k-point to the true top, and the gap of 0.7 eV is HSE06's by our DFT code.", "Only the nearest neighbours are listed, so longer bonds may be left out.", "The remaining notes are on the crystal's structure and ground state.", "r²SCAN puts Cu's and Ag's filled d levels too high, so such a compound's gap is typically 0.6 to 1.1 eV too narrow, and can close."], "caution": "Some of these results are doubtful; see the notes after them.", "values": {"host_band_gap_eV": 0.73, "stable_charges": [0, -1], "further_charges_may_be_stable": true, "transition_levels": [{"charges": "0/-1", "above_valence_band_eV": null, "below_conduction_band_eV": null}]}, "structure": {"cell": {"a": 13.676, "b": 3.728, "c": 7.068, "beta": 112.45}, "sites": [["Na", "4i", 0.138, 0, 0.5591], ["Cu", "4i", 0.32, 0, 0.0116], ["Zr", "2a", 0, 0, 0], ["S", "4i", 0.2045, 0, 0.2008], ["S", "4i", 0.4891, 0, 0.2469]], "relaxed_in": "r²SCAN", "starting_structure": "a calculated one from the Materials Project"}, "ground_state": {"method": "r²SCAN", "program": "our DFT code", "energy_above_hull_meV_per_atom": 1, "magnetic_order": "none"}, "notes_on_the_results": {"notes": ["As the Fermi level rises through the gap, the defect's charge goes from 0 to −1. (0/−1) isn't settled: at a charge of 0, a further hole may well be held like the one before it, but this method can't show by how much. It isn't known whether the defect can turn positive.", "Counting from the valence-band top, the study from r²SCAN's energies, in the same gap, has (+1/−1) at 0.04 eV.", "At a charge of −1, with two unpaired electrons and 91% of the atoms' spin on one V, it has 6 S at 2.53 to 2.57 Å and 4 Cu at 3.15 Å, where Zr had 6 S at 2.60 Å and 4 Cu at 3.11 Å.", "Where V has a partly filled d or f shell, its levels are less sure, since its structures and spins come from semilocal functionals, and a hybrid too can misplace such a shell. At a charge of +1 a state with two unpaired electrons lay lowest in PBEsol, but had some of its charge in a band. So the one that was kept, with no unpaired electrons, may be an excited state, and that charge more stable than it seems.", "These further numbers aren't settled. Another state at a charge of +1 isn't counted, since a carrier is held only weakly or loosely, and a distortion that wasn't calculated might trap it. If it is counted, then by HSE06's own states, at +1, 0 and −1, (0/−1) lies 0.38 eV inside the valence band, and (+1/−1) lies 0.11 eV above the valence-band top. The energy of so spread a hole depends on the cell. At its one k-point, the perfect crystal's highest filled level lies 0.11 eV below the valence-band top, and the hole gains up to 0.13 eV by exchange with itself."]}, "run_times": {"this_property": ["Our DFT code, r²SCAN single point (9 atoms, 60 k-points): 8 s on 4 vCPUs (Intel Xeon).", "Our DFT code, HSE06 single point with band energies, 2 runs (9 atoms, 108 k-points): 36 s (bands at 1 k-point) and 93 s (bands at 5 k-points) on 16 vCPUs.", "Our DFT code, HSE06 single point (9 atoms, 108 k-points): 43 s on 16 vCPUs (Intel Xeon).", "Our DFT code, r²SCAN single point with band energies (9 atoms, 108 k-points, bands at 4 k-points): 11 s on 4 vCPUs (Intel Xeon).", "Our DFT code, r²SCAN DFPT permittivity and Born charges with their ground state (9 atoms, 60 k-points): 48 s on 16 vCPUs (AMD EPYC).", "Our DFT code, r²SCAN DFPT Γ-point phonons with their ground state (9 atoms, 60 k-points): 7.0 min on 16 vCPUs (Intel Xeon).", "pydefect, finite-size charge corrections, 18 runs: 2 to 4 s each on 4 vCPUs, summing to 49 s.", "Its runs, timed or not, include those on the perfect crystal, and the semilocal search for the defect's structures."]}}